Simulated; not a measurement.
{"material": "amorphous Ti₆₁Y₂₃Mg₁₆ oxide", "family": "amorphous high-κ oxides", "design": {"base": "Ti", "second": "Y", "second_percent": 23, "third": "Mg", "third_percent": 16, "fourth": null, "fourth_percent": 0, "nitrogen": 0}, "nominal_atomic_percent": {"Mg": 5.87, "O": 63.3, "Ti": 22.39, "Y": 8.44}, "method": "One cell of this glass, which learned potentials quenched from the melt and DFT then relaxed. One cell's values scatter about the glass's. Springs kept the hot anions from pairing. So fast a quench leaves more disorder than a real glass has, and the composition may really crystallise or unmix. VASP then calculated the cells in r²SCAN+rVV10 at one k-point, without spin. A cell counts as relaxed if no force is over 0.15 eV/Å. A learned potential proposes how the ions follow a strain or a field, and directions in which it slides are pinned. That can leave one cell's modulus a fifth too high. The moduli are Voigt's averages, an upper bound. Neighbours are counted within 1.32 times the cation's usual distance to its three nearest anions, and their means are over the cations. The mean bond length averages each kind of bond's median. The formation energy is from the elements' crystals and molecules, whose runs had their own cutoff and k-meshes, with no correction. The electrons' responses are plain r²SCAN's. The spectrum is of independent electrons on a finer mesh, with the empty bands raised by HSE06's shift. Tauc's line is fitted where α is 30,000 to 200,000 per cm, and no gap is given where it ends well below the cells' lowest transitions. The index is at 633 nm, from ε∞ in a finite field, with that spectrum's dispersion.", "check_against_measurements": {"summary": "Against measurements on dense films and bulk glasses of oxides and oxynitrides, this method's mean error, and its root-mean-square error in a change, were: density 1% low and 5% (45 cases); Young's modulus 18% low and 21% (29 cases); index 1% high and 3% (34 cases); dielectric constant κ 3% low and 37% (76 cases); Tauc gap 13% low and 23% (31 cases, and 1 with no value). Over amorphous materials of all sorts, they were 1% high and 2% for 50 bond lengths, and 1% high and 13% for 53 coordination numbers. No formation energy or thermal conductivity was compared.", "properties": {"density": {"bar": "met", "least_change_taken_as_resolved": "12%"}, "Young's modulus": {"bar": "missed, with an error in a change of 21% (23% among films), against a bar of 11% and 64% for predicting no change", "least_change_taken_as_resolved": "26%"}, "refractive index": {"bar": "missed, with an error in a change of 4.1% among films, against a bar of 3.5% and 19% for predicting no change", "least_change_taken_as_resolved": "7%"}, "dielectric constant κ": {"bar": "missed, with an error in a change of 37% (45% among films), against a bar of 15% and 90% for predicting no change", "least_change_taken_as_resolved": "57%"}, "Tauc gap": {"bar": "missed, with an error in a change of 23%, against a bar of 9% and 39% for predicting no change", "least_change_taken_as_resolved": "26%"}, "mean bond length": {"bar": "missed, with an error in a change of 2.7% among films, against a bar of 2% and 22% for predicting no change", "least_change_taken_as_resolved": "4%"}, "mean coordination number": {"bar": "missed, with an error in a change of 13% (15% among films), against a bar of 10% and 69% for predicting no change", "least_change_taken_as_resolved": "17%"}}}, "atoms_in_the_cell": {"Mg": 6, "O": 62, "Ti": 22, "Y": 8}, "density_g_per_cm3": 4.174, "youngs_modulus_gpa": 123.636, "mean_coordination": 5.917, "mean_bond_length_angstrom": 2.06, "formation_energy_ev_per_atom": -3.415, "static_dielectric_constant": 27.093, "refractive_index": 2.199, "tauc_gap_ev": 4.208, "bulk_modulus_gpa": 101.806, "shear_modulus_gpa": 47.64, "electronic_dielectric_constant": 4.6, "hse06_gap_between_levels_at_gamma_ev": 4.125, "failures": [], "structure_from_the_learned_potential": {"cubic_cell_side_angstrom": 10.521, "positions_angstrom": {"Mg": [[9.497, 8.5, 9.21], [0.525, 7.052, 6.615], [5.805, 9.25, 1.541], [7.886, 6.303, 0.982], [7.9, 2.504, 8.69], [2.334, 8.979, 1.298]], "O": [[10.048, 3.654, 2.636], [7.127, 8.583, 4.888], [0.48, 8.722, 7.841], [3.258, 5.328, 4.849], [7.391, 3.233, 6.384], [9.596, 7.617, 5.281], [0.934, 0.9, 8.919], [2.752, 8.807, 3.215], [5.458, 9.366, 7.94], [6.448, 6.814, 7.37], [9.151, 6.308, 7.404], [7.53, 4.391, 1.51], [8.083, 8.779, 7.668], [5.321, 4.389, 3.284], [5.302, 2.465, 0.375], [8.92, 1.299, 7.509], [1.778, 3.006, 4.718], [9.734, 2.972, 5.269], [2.766, 9.436, 8.816], [9.224, 10.293, 10.031], [8.487, 6.797, 2.787], [9.628, 1.092, 1.642], [4.645, 7.534, 5.199], [6.959, 2.1, 2.767], [2.661, 7.184, 0.339], [0.253, 6.75, 9.59], [2.934, 9.967, 6.206], [7.947, 2.169, 0.078], [4.79, 4.797, 0.641], [1.027, 6.391, 3.018], [4.052, 2.254, 2.39], [6.072, 7.286, 1.563], [1.809, 7.784, 5.313], [6.507, 1.025, 5.564], [8.707, 0.568, 4.391], [4.057, 9.987, 1.006], [2.612, 0.721, 4.083], [4.152, 1.241, 7.122], [7.553, 5.731, 5.307], [0.257, 2.634, 0.03], [2.323, 4.301, 9.99], [2.295, 6.727, 7.87], [7.873, 4.498, 8.692], [5.202, 10.327, 3.435], [7.53, 9.953, 2.248], [0.573, 5.28, 5.723], [2.564, 4.077, 2.112], [2.105, 2.807, 7.262], [5.075, 7.215, 9.574], [6.102, 1.943, 8.306], [0.089, 4.001, 8.147], [5.325, 4.421, 7.045], [4.238, 2.651, 5.122], [6.546, 9.944, 10.306], [3.006, 1.948, 9.918], [0.339, 9.827, 3.654], [3.906, 6.615, 2.563], [7.97, 7.417, 9.906], [9.597, 4.933, 0.289], [1.767, 0.646, 1.649], [0.812, 9.189, 0.128], [0.938, 0.671, 6.023]], "Ti": [[9.253, 3.226, 1.061], [3.532, 3.839, 3.808], [2.595, 6.882, 3.834], [3.565, 3.263, 0.611], [0.443, 0.495, 0.305], [1.471, 10.212, 7.633], [1.518, 2.838, 9.114], [6.913, 0.625, 3.681], [7.996, 0.399, 0.575], [5.555, 2.473, 6.688], [1.859, 7.826, 9.211], [6.062, 3.437, 1.793], [3.606, 0.537, 2.508], [8.438, 1.703, 5.942], [6.554, 8.16, 8.888], [7.112, 5.0, 7.046], [9.591, 5.362, 8.876], [1.801, 9.51, 4.654], [0.687, 3.611, 6.202], [4.531, 6.567, 0.717], [8.033, 7.647, 6.285], [2.796, 1.562, 5.853]], "Y": [[4.699, 0.478, 9.337], [9.562, 5.404, 4.088], [8.997, 8.799, 3.537], [4.151, 6.299, 6.882], [6.002, 6.562, 3.732], [5.149, 9.619, 5.851], [1.158, 5.469, 0.997], [0.301, 1.567, 3.562]]}}, "structure_relaxed_by_dft": {"cubic_cell_side_angstrom": 10.491, "positions_angstrom": {"Mg": [[9.486, 8.49, 9.204], [0.53, 7.03, 6.592], [5.784, 9.216, 1.554], [7.86, 6.267, 0.971], [7.864, 2.507, 8.677], [2.302, 8.968, 1.289]], "O": [[10.038, 3.645, 2.637], [7.104, 8.567, 4.873], [0.469, 8.698, 7.807], [3.255, 5.31, 4.837], [7.371, 3.23, 6.353], [9.575, 7.599, 5.263], [0.917, 0.908, 8.892], [2.766, 8.786, 3.198], [5.453, 9.337, 7.911], [6.44, 6.808, 7.34], [9.12, 6.28, 7.371], [7.514, 4.367, 1.531], [8.08, 8.762, 7.66], [5.309, 4.369, 3.27], [5.275, 2.414, 0.373], [8.903, 1.317, 7.51], [1.781, 3.01, 4.701], [9.702, 2.97, 5.251], [2.767, 9.417, 8.766], [9.183, 10.275, 10.011], [8.446, 6.768, 2.772], [9.586, 1.105, 1.651], [4.626, 7.51, 5.165], [6.973, 2.082, 2.757], [2.649, 7.176, 0.343], [0.252, 6.738, 9.559], [2.92, 9.951, 6.183], [7.905, 2.17, 0.082], [4.786, 4.762, 0.641], [1.034, 6.379, 3.017], [4.061, 2.253, 2.399], [6.058, 7.258, 1.546], [1.815, 7.765, 5.306], [6.498, 1.02, 5.56], [8.703, 0.563, 4.386], [4.044, 9.953, 1.001], [2.589, 0.729, 4.062], [4.141, 1.234, 7.105], [7.547, 5.721, 5.281], [0.223, 2.617, 0.018], [2.309, 4.287, 9.958], [2.286, 6.703, 7.844], [7.851, 4.485, 8.669], [5.188, 10.303, 3.431], [7.507, 9.917, 2.242], [0.573, 5.267, 5.705], [2.543, 4.04, 2.1], [2.092, 2.787, 7.239], [5.053, 7.174, 9.526], [6.084, 1.933, 8.286], [0.093, 4.007, 8.122], [5.322, 4.413, 7.027], [4.239, 2.63, 5.108], [6.523, 9.887, 10.28], [2.988, 1.942, 9.869], [0.351, 9.784, 3.609], [3.898, 6.571, 2.543], [7.966, 7.381, 9.87], [9.561, 4.929, 0.297], [1.762, 0.64, 1.622], [0.798, 9.169, 0.098], [0.924, 0.678, 5.994]], "Ti": [[9.192, 3.223, 1.089], [3.496, 3.81, 3.799], [2.608, 6.866, 3.837], [3.549, 3.237, 0.597], [0.41, 0.525, 0.304], [1.455, 10.189, 7.612], [1.491, 2.839, 9.081], [6.907, 0.616, 3.688], [7.946, 0.401, 0.583], [5.542, 2.483, 6.673], [1.857, 7.81, 9.182], [6.028, 3.408, 1.796], [3.595, 0.53, 2.502], [8.423, 1.694, 5.934], [6.532, 8.147, 8.875], [7.121, 5.005, 7.022], [9.556, 5.363, 8.865], [1.801, 9.483, 4.631], [0.676, 3.6, 6.189], [4.514, 6.54, 0.711], [8.017, 7.643, 6.268], [2.796, 1.556, 5.845]], "Y": [[4.675, 0.478, 9.312], [9.531, 5.382, 4.073], [8.977, 8.763, 3.515], [4.155, 6.29, 6.874], [6.01, 6.525, 3.715], [5.136, 9.588, 5.82], [1.15, 5.457, 1.002], [0.295, 1.559, 3.563]]}}, "run_times": ["melt and quench on the learned potential PET-MAD-S 1.6 (with VASP's single points, to correct its pressure), 6 runs (98 to 101 atoms): 4,750 to 10,537 s each on 4 vCPUs (AMD EPYC).", "r²SCAN+rVV10 relaxation in VASP, 6 runs (98 to 101 atoms): 298 to 698 s each on 16 vCPUs (AMD EPYC, Intel Xeon).", "r²SCAN response to a field in VASP, 4 runs (98 to 101 atoms): 1,257 to 1,843 s each on 16 vCPUs (AMD EPYC).", "r²SCAN+rVV10 force constants in VASP, 4 runs (98 to 101 atoms): 631 to 733 s each on 16 vCPUs (AMD EPYC, Intel Xeon).", "r²SCAN+rVV10 elastic constants in VASP, 6 runs (98 to 101 atoms): 900 to 1,466 s each on 16 vCPUs (AMD EPYC, Intel Xeon).", "HSE06 levels in VASP, 4 runs (98 to 101 atoms): 220 to 395 s each on 16 vCPUs (AMD EPYC, Intel Xeon).", "r²SCAN optical spectrum in VASP, 4 runs (98 to 101 atoms): 773 to 1,111 s each on 16 vCPUs (AMD EPYC)."]}